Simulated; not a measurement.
{"formula": "CePuH2I4", "space_group": "P-6m2", "property": "relaxed structure and formation energy", "method": {"name": "r²SCAN+rVV10", "program": "dft", "known_error": "On compounds of Pa to Cm in our tests, with or without rVV10, it missed over 50 measured formation enthalpies by 0.07 to 0.08 eV per atom and 147 volumes by 2.2% on average."}, "notes": ["A learned potential took the relaxation's first steps, and DFT finished it. No distortion of lower symmetry was looked for, except any that an order of spins or orbitals brings, so the crystal may be unstable against one.", "The hull is built from a list of measured and predicted phases of these elements, in the same method. Most of those were relaxed by a learned potential and then loosely by DFT, which in a few left the potential's cell as it was.", "In our tests the cohesive energies of Th to Cm missed by up to 1 eV per atom.", "The density takes Pu's mass number as 244.", "The formation energy leaves out zero-point energy, which matters with so much hydrogen.", "A label such as H1 counts that element's sites, in the structure's order.", "Our list of phases has no other structure of this formula, so none was compared.", "r²SCAN leaves the 4f electron of trivalent Ce at the Fermi level, which can make an insulator a metal. A partly filled 4f shell has several states in r²SCAN, and a calculation can end in one that is up to 0.1 eV per atom above the lowest.", "A partly filled 5f shell has several states in r²SCAN, and a calculation can end in one that is up to 0.1 eV per atom above the lowest, with another gap and another ranking of the magnetic orders.", "The moments on plutonium are the spins alone, without the orbital moment, which opposes the spin and is usually as large or larger. The real moments on plutonium, and their order, may be quite different, or they may vanish. With five 5f electrons plutonium's real moment is about 1 μB at most, and with six it is zero, so a larger spin here doesn't mean a larger real moment.", "Plutonium has no stable isotope, so this crystal is radioactive.", "r²SCAN+rVV10 can choose the wrong magnetic order, or give one to a crystal that really has none.", "The moment on Ce is the spin alone, without the orbital moment, which opposes the spin and is usually larger."], "caution": "Some of these results are doubtful; see the notes after them.", "structure": {"cell": {"a": 4.116, "c": 15.482}, "sites": [["Ce", "1a", 0, 0, 0], ["Pu", "1b", 0, 0, 0.5], ["H", "1c", "1/3", "2/3", 0], ["H", "1f", "2/3", "1/3", 0.5], ["I", "2h", "1/3", "2/3", 0.3622], ["I", "2i", "2/3", "1/3", 0.1409]], "relaxed_in": "r²SCAN+rVV10", "before_relaxation": {"source": "a calculated one from the Open Quantum Materials Database", "space_group": "P-6m2", "cell": {"a": 4.131, "c": 16.471}, "sites": [["Ce", "1a", 0, 0, 0], ["Pu", "1b", 0, 0, 0.5], ["H", "1c", "1/3", "2/3", 0], ["H", "1f", "2/3", "1/3", 0.5], ["I", "2h", "1/3", "2/3", 0.3719], ["I", "2i", "2/3", "1/3", 0.1348]]}}, "values": {"formation_energy_eV_per_atom": -1.317, "energy_above_hull_meV_per_atom": 2, "cohesive_energy_eV_per_atom": 3.63, "band_gap_eV": 0.27, "gap_is_direct": false, "least_direct_gap_eV": 0.29, "density_g_per_cm3": 6.53, "volume_Å3_per_atom": 28.39, "magnetic_order": "antiferromagnetic", "kind_of_order_is_decided_in_this_method": false, "net_moment_μB_per_formula_unit": 0.0, "dimensions_of_bonding": 2, "is_polar": false, "nearest_neighbours_Å": {"Ce–H": 2.38, "Pu–H": 2.38, "Pu–I": 3.19, "Ce–I": 3.23}, "neighbours": {"Ce": "3 H at 2.38 Å and 6 I at 3.23 Å [CeH₃I₆ tricapped trigonal prism]", "Pu": "3 H at 2.38 Å and 6 I at 3.19 Å", "H1": "3 Ce at 2.38 Å", "H2": "3 Pu at 2.38 Å", "I1": "3 Pu at 3.19 Å", "I2": "3 Ce at 3.23 Å"}, "lowest_mixture_of_other_formulas": [{"formula": "CeHI2", "space_group": "P6_3/mmc", "share_of_atoms": 0.5, "formation_energy_eV_per_atom": -1.418, "structure_is_from": "OQMD"}, {"formula": "PuHI2", "space_group": "R3m", "share_of_atoms": 0.5, "formation_energy_eV_per_atom": -1.219, "structure_is_from": "Alexandria"}], "energy_above_that_mixture_meV_per_atom": 2}, "notes_on_the_results": {"notes": ["Through its 3 H and 6 I, Ce shares faces with 6 Ce. Through its 3 H and 6 I, Pu shares faces with 6 Pu.", "The strongest bonds, judged by their lengths, form layers, and the shortest contact between those is I–I at 4.17 Å.", "The formation energy is relative to fcc Ce, distorted δ-Pu (not its usual form, antiferromagnetic in r²SCAN+rVV10, unlike the real metal), H₂ molecules and solid I₂.", "The magnetic order is undecided, since the states that were compared may fill their orbitals differently.", "In its magnetic order, a distortion shifts atoms by up to 0.01 Å, which is averaged out in the structure that is given.", "Its gap is called direct or indirect in the zone of the magnetic cell, which is twice as large as the crystal's primitive cell and folds its bands. r²SCAN puts the filled 5f levels of plutonium too high and the empty ones too low, so the real gap may be much wider than r²SCAN's, as it was by 1.5 to 2 eV in our tests of three dioxides. Spin–orbit coupling, which is left out, splits the 5f bands of plutonium, and may change the band gap markedly.", "Its bands and formation energy have no values with spin–orbit coupling, since the further runs for that didn't find the crystal's gap again, even without the coupling. In r²SCAN+rVV10 their gaps are 0.33 eV with it and 0.07 eV without it, on their own k-mesh."]}, "run_times": {"relaxation_and_ground_state": ["The learned potential PET-OMat, first guess at the structure, which DFT may not use (8 atoms): 9 s on 4 vCPUs (AMD EPYC).", "r²SCAN+rVV10 single point, 8 runs (8 atoms, spin-polarised): from 97 s (72 k-points) to 7.5 min (96 k-points, light settings) on 4 vCPUs, summing to 31 min.", "r²SCAN+rVV10 single point, 8 runs (spin-polarised, light settings): from 49 s (16 atoms, 96 k-points) to 15 min (16 atoms, 128 k-points) on 16 vCPUs, summing to 32 min.", "r²SCAN+rVV10 relaxation, 10 runs (spin-polarised): from 1.8 min (8 atoms, 243 k-points, 8 steps) to 16 min (16 atoms, 100 k-points, 6 steps) on 16 vCPUs, summing to 73 min.", "r²SCAN+rVV10 relaxation (16 atoms, 96 k-points, spin-polarised, 8 steps): 11 min on 32 vCPUs (Intel Xeon).", "r²SCAN+rVV10 relaxation, with its SCF unconverged, 3 runs (spin-polarised): from 4.9 min (8 atoms, 432 k-points) to 6.6 min (16 atoms, 100 k-points) on 16 vCPUs (Intel Xeon), summing to 17 min.", "r²SCAN+rVV10 single point with band energies, 6 runs (16 atoms, spin-polarised): from 3.4 min to 17 min (both of those: 100 k-points, bands at 112 k-points) on 16 vCPUs, summing to 51 min.", "r²SCAN+rVV10 single point with band energies (16 atoms, 100 k-points, bands at 112 k-points, spin-polarised): 7.6 min on 32 vCPUs (AMD EPYC).", "r²SCAN+rVV10+SOC single point with band energies, 2 runs (16 atoms, 36 k-points): 28 min (bands at 11 k-points) and 67 min (with a search for the band edges over many further k-points) on 16 vCPUs (AMD EPYC).", "Together these used 84 vCPU-hours."]}}